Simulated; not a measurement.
{"formula": "PrOs4B4", "space_group": "P4_2/n", "property": "Bader charges", "method": {"name": "r²SCAN, with Bader's analysis of the density", "program": "our DFT code", "known_error": "In our tests on ten compounds of lanthanides with 4f in the core, our DFT code's charge on the lanthanide was 0.03 to 0.08 e higher than VASP's, and no other element's differed by more."}, "notes": ["A Bader charge is not an oxidation state: in a salt it's usually smaller, and in an alloy it also counts how the atoms share the space.", "Our own script averages the atoms' charges, and gives any maximum of the density on a bond between two like atoms of a non-metal or metalloid to those atoms.", "Electrons between the atoms, as in an electride, count as an atom's unless the density has a maximum there.", "The values leave out spin–orbit coupling.", "The remaining notes are on the crystal's structure and ground state.", "Pr is calculated as trivalent, with its 4f electrons held in the core, so their moment and levels are left out. Its PAW file is pslibrary's, regenerated with an added f projector that was set by agreement with VASP.", "The ground state's values with spin–orbit coupling are our DFT code's without it, plus the changes that VASP finds in r²SCAN, since our DFT code can't add it with our PAW files that hold 4f electrons in the core."], "structure": {"origin_choice": 2, "cell": {"a": 7.613, "c": 3.986}, "sites": [["Pr", "2a", 0.25, 0.25, 0.25], ["Os", "8g", 0.1044, 0.6442, 0.1395], ["B", "8g", 0.0314, 0.9145, 0.1406]], "relaxed_in": "r²SCAN", "starting_structure": "a calculated one from the Materials Project"}, "values": {"mean_charges_e": {"Pr": 1.7, "Os": -0.25, "B": -0.17}, "mean_basin_volumes_Å3": {"Pr": 18.4, "Os": 16.4, "B": 7.9}}, "ground_state": {"method": "r²SCAN", "program": "our DFT code", "energy_above_hull_meV_per_atom": 0, "magnetic_order_without_4f_moments": "none"}, "run_times": {"this_property": ["Our DFT code, r²SCAN single point with Bader charges (18 atoms, 400 k-points): 36 s on 16 vCPUs (AMD EPYC)."]}}